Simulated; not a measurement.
{"formula": "Sr2Zn3Sn5", "space_group": "Ibam", "property": "relaxed structure and formation energy", "method": {"name": "r²SCAN", "program": "dft", "known_error": "On alloys and other crystals with few anions or none in our tests, it missed measured formation enthalpies by 0.05 eV per atom and volumes by 1.5% on average. Its competing phases and elements may have used any of our builds. Put on one zero, their energies agreed within 0.13 meV per atom in nine of ten, but about one magnetic run in fifty ended in another state."}, "notes": ["A learned potential took the relaxation's first steps, and DFT finished it. No distortion of lower symmetry was looked for, except any that an order of spins or orbitals brings, so the crystal may be unstable against one.", "The values with spin–orbit coupling rest on a further run, with no atom moved. All the others leave it out.", "The hull is built from a list of measured and predicted phases of these elements, in the same method. Most of those were relaxed by a learned potential and then loosely by DFT, which in a few left the potential's cell as it was.", "The states at the Fermi level are averaged over about 0.1 eV.", "A label such as Zn1 counts that element's sites, in the structure's order.", "The formation energy is relative to fcc Sr (ferromagnetic in r²SCAN, unlike the real metal; the moments lower that metal by about 8 meV per Sr atom), hcp Zn and grey Sn.", "Our list of phases has no other structure of this formula, so none was compared.", "r²SCAN puts grey tin, the reference for Sn, about 0.1 eV per atom too far below white tin, the metal (against the real difference in Mehl et al., arXiv:2010.07168). So a metal's formation energy can be about 0.1 eV too high for each Sn atom, as our fit to measured intermetallics also finds, with a wide scatter. That changes its energy above the hull only where elemental Sn is a competing phase."], "values": {"formation_energy_eV_per_atom": -0.334, "energy_above_hull_meV_per_atom": 57, "cohesive_energy_eV_per_atom": 2.76, "band_gap_eV": 0.0, "states_at_fermi_level_per_eV_per_atom": 0.27, "unenhanced_sommerfeld_coefficient_mJ_per_K2_per_mol_of_atoms": 0.63, "density_g_per_cm3": 6.13, "volume_Å3_per_atom": 26.14, "magnetic_order": "none", "formation_energy_with_spin_orbit_eV_per_atom": -0.334, "band_gap_with_spin_orbit_eV": 0.0, "states_at_fermi_level_with_spin_orbit_per_eV_per_atom": 0.27, "dimensions_of_bonding": 3, "is_polar": false, "nearest_neighbours_Å": {"Zn–Sn": 2.62, "Sr–Sn": 3.52}, "neighbours": {"Sr": "10 Sn at 3.52 to 3.88 Å and 6 Zn (2 at 3.62, 3 at 3.70 and 1 at 3.73 Å) [1 more Sn at 4.14 Å]", "Zn1": "4 Sn at 2.74 Å, 2 Zn at 3.42 Å and 4 Sr at 3.62 Å [2 more Sn at 3.58 Å]", "Zn2": "5 Sn (1 at 2.62, 2 at 2.77 and 2 at 2.81 Å) and 4 Sr (3 at 3.70 and 1 at 3.73 Å)", "Sn1": "4 Zn at 2.81 Å, 4 Sn (2 at 3.36 and 2 at 3.42 Å) and 4 Sr at 3.74 Å [distorted cuboctahedron]", "Sn2": "2 Zn at 2.77 Å, 5 Sn (2 at 3.02, 1 at 3.36 and 2 at 3.42 Å) and 4 Sr (2 at 3.66 and 2 at 3.68 Å) [1 more Zn at 3.58 Å]", "Sn3": "3 Zn (1 at 2.62 and 2 at 2.74 Å), 2 Sn at 3.02 Å and 4 Sr (1 at 3.52, 2 at 3.63 and 1 at 3.88 Å) [1 more Sr at 4.14 Å]"}, "lowest_mixture_of_other_formulas": [{"formula": "SrZn2Sn2", "space_group": "P2_1/m", "share_of_atoms": 0.75, "formation_energy_eV_per_atom": -0.401, "structure_is_from": "the Materials Project"}, {"formula": "SrSn2", "space_group": "P6_3mc", "share_of_atoms": 0.15, "formation_energy_eV_per_atom": -0.604, "structure_is_by_analogy": true}, {"formula": "Sn", "share_of_atoms": 0.1}], "energy_above_that_mixture_meV_per_atom": 57}, "structure": {"cell": {"a": 11.007, "b": 13.884, "c": 6.841}, "sites": [["Sr", "8j", 0.2423, 0.1258, 0], ["Zn", "4a", 0, 0, 0.25], ["Zn", "8j", 0.1293, 0.3769, 0], ["Sn", "4b", 0.5, 0, 0.25], ["Sn", "8g", 0, 0.258, 0.25], ["Sn", "8j", 0.1332, 0.8871, 0]], "relaxed_in": "r²SCAN", "before_relaxation": {"source": "a calculated one from the Alexandria database", "space_group": "Ibam", "cell": {"a": 11.135, "b": 13.92, "c": 6.923}, "sites": [["Sr", "8j", 0.2437, 0.1265, 0], ["Zn", "4a", 0, 0, 0.25], ["Zn", "8j", 0.1285, 0.3763, 0], ["Sn", "4b", 0.5, 0, 0.25], ["Sn", "8g", 0, 0.2561, 0.25], ["Sn", "8j", 0.1346, 0.888, 0]]}}, "notes_on_the_results": {"notes": ["The relaxed crystal is itself among the listed phases, one from Alexandria.", "No lower state came from starting with parallel spins.", "Its electrons could fill whole bands, but these overlap the next by at least 1.10 eV."]}, "run_times": {"relaxation_and_ground_state": ["The learned potential PET-MAD, first guess at the structure, which DFT may not use (20 atoms): 17 s on 4 vCPUs (AMD EPYC).", "r²SCAN single point, 2 runs (20 atoms): 39 s (72 k-points, light settings) and 49 s (24 k-points, spin-polarised) on 4 vCPUs (Intel Xeon).", "r²SCAN single point, 3 runs (20 atoms): from 14 s to 39 s (both of those: 72 k-points, spin-polarised, light settings) on 16 vCPUs (Intel Xeon), summing to 83 s.", "r²SCAN relaxation, 2 runs (20 atoms): 14 s (192 k-points, 3 steps) and 1.8 min (96 k-points, 5 steps) on 16 vCPUs.", "r²SCAN single point with band energies (20 atoms, 96 k-points, bands at 108 k-points): 64 s on 16 vCPUs (Intel Xeon).", "r²SCAN single point with density of states (20 atoms, 45 k-points, 360-point k-mesh for the density of states): 18 s on 16 vCPUs (AMD EPYC).", "r²SCAN+SOC single point with density of states (20 atoms, 45 k-points, 360-point k-mesh for the density of states): 38 s on 16 vCPUs (AMD EPYC).", "Together these used 94 vCPU-minutes."]}}